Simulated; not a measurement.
{"series": "interstitial O in a stack of GeO₂ on Ge(001), by its depth at interface 2, Ge(001) under GeO₂", "what_changes": "its depth, and with it the local bonds and strain, and the potential of any built-in field, which in a glass is an accident of this small cell", "about": "These values are gathered from the members' own records, and the series may have further members that aren't given here. A pair of members is compared in the methods that have both. The methods disagree on it if two put it in opposite orders, each by more than any stated margin, and it's otherwise too close to tell if one is within that margin. Signs are counted likewise. A percentage is null where the mean size is within the margin. Agreement between methods doesn't show that they're right.", "quantities": [{"quantity": "the formation energy of charge −1, in eV, with atoms exchanged with their elements and the Fermi level at the valence edge of Ge", "methods_and_checks": ["Plane-wave PAW DFT, with waves that fade out about a cutoff of 510 eV and end at 561, the one k-point (¼, ¼, ¼) and 0.01 eV of Gaussian smearing. The meta-GGA r²SCAN and the screened hybrid HSE06 each relaxed all the atoms, at a fixed lattice. Each cell is a periodic stack of 200 to 350 atoms or so, and a charge's images are corrected for in a model of layered dielectrics. Each charge has the lowest form that a search found near that site with the charge kept at the defect. Where a level lies outside the stack's gap, one of its charges is only metastable, and may lie several eV over a form that gives its carrier to the bands. A layer's band edges are calculated apart, in the same functional on a k-mesh, and lined up by the potential at its inner atoms. They are the bulk material's, and lack a thin layer's confinement, though a monolayer's are those of the lone sheet. A crystal's have r²SCAN's shift from spin–orbit coupling, which nothing else has, and a glass's lie in the tails of its bands. Against 10 measured levels of dangling bonds at Si and SiC under SiO₂, HSE06 was 0.58 eV off on average (28% of the gap). That failed our check, as it did no better between like cases than predicting no change. On Si its +1/0 levels were on average 0.31 eV too low (28%), and its 0/−1 levels 0.13 eV too high (12%). On SiC those of a C adatom over a second-layer C, which may not be the measured centre, were 2.01 eV too high (62%). Against 46 measured levels of main-group defects in bulk crystals, placed in the middle of such stacks' channels, HSE06 gave a value for 43, and was 0.13 eV off on average (7% of the gap). That missed our marks, but beat predicting no change between like cases. Against 24 measured levels of transition metals placed likewise, HSE06 was 0.18 eV off on average (13% of the gap). That passed our check. Against 9 measured levels in insulators, which are less surely assigned, HSE06 gave a value for 7, and was 0.54 eV off on average (8% of the insulator's calculated gap), mostly too low. That missed our marks, but beat predicting no change between like cases. Against 36 measured valence offsets at insulators, HSE06 was 0.73 eV off on average (36% of their size), mostly too low. That missed our marks, but beat predicting no change between like cases. HSE06's isotropic hyperfine couplings were a median of 22% from 9 measured ones. That missed our marks, but beat predicting no change between like cases."], "members": [{"member": "3.9 Å into the amorphous GeO₂ from interface 2, Ge(001) under GeO₂ (started beside O193)", "note": "In HSE06 these atoms have left their sites in the clean stack, by up to 1.6 Å: in charge −1 and −2, Ge128. The energies and levels of such a charge include that rearrangement. In charge −1 and −2 the atoms ended in different forms in HSE06 and r²SCAN, so part of their difference is one of structure. In HSE06's charge −1 and −2 the defect's rebonding has left Ge3 short of a bond, about 7 Å away and 1.6 Å into the Ge from interface 2, Ge(001) under GeO₂. In charge −1 an unpaired electron is centred there. A carrier on such an atom counts as staying at the defect, but the place given and the model of the images don't follow it there. In HSE06's charge 0 the added atom has displaced one of the stack's own, which leaves O178 as the interstitial. In HSE06's charge −1 and −2 the added atom has pushed one of the stack's own over 2 Å away. The place given is the added atom's, and the trap may lie several Å from it. A cell of twice the area moves HSE06's energy of charge −1 by -0.28 eV, so the values aren't converged to better than that.", "HSE06": -0.02, "HISS": 0.06}, {"member": "0.5 Å into the amorphous GeO₂ from interface 2, Ge(001) under GeO₂ (started beside O161)", "note": "In HSE06's charge −1 and −2 the defect's rebonding has left Ge13 short of a bond, about 5 Å away and 2.8 Å into the Ge from interface 2, Ge(001) under GeO₂. In charge −1 an unpaired electron is centred there. A carrier on such an atom counts as staying at the defect, but the place given and the model of the images don't follow it there. A cell of twice the area moves HSE06's energy of charge −1 by +0.17 eV, so the values aren't converged to better than that. ", "HSE06": -0.16, "HISS": 0.06, "r²SCAN": -0.68}, {"member": "0.7 Å into the Ge from interface 2, Ge(001) under GeO₂ (started beside Ge111)", "note": "In charge 0 the atoms ended in different forms in HSE06 and r²SCAN, so part of their difference is one of structure. In HSE06's charge −1 and −2 the defect's rebonding has left Ge10 short of a bond, about 5 Å away and 2.8 Å into the Ge from interface 2, Ge(001) under GeO₂. In charge −1 an unpaired electron is centred there. A carrier on such an atom counts as staying at the defect, but the place given and the model of the images don't follow it there. ", "r²SCAN": -0.08}]}, {"quantity": "the level −1/−2, in eV over the valence edge of Ge", "methods_and_checks": ["Plane-wave PAW DFT, with waves that fade out about a cutoff of 510 eV and end at 561, the one k-point (¼, ¼, ¼) and 0.01 eV of Gaussian smearing. The meta-GGA r²SCAN and the screened hybrid HSE06 each relaxed all the atoms, at a fixed lattice. Each cell is a periodic stack of 200 to 350 atoms or so, and a charge's images are corrected for in a model of layered dielectrics. Each charge has the lowest form that a search found near that site with the charge kept at the defect. Where a level lies outside the stack's gap, one of its charges is only metastable, and may lie several eV over a form that gives its carrier to the bands. A layer's band edges are calculated apart, in the same functional on a k-mesh, and lined up by the potential at its inner atoms. They are the bulk material's, and lack a thin layer's confinement, though a monolayer's are those of the lone sheet. A crystal's have r²SCAN's shift from spin–orbit coupling, which nothing else has, and a glass's lie in the tails of its bands. Against 10 measured levels of dangling bonds at Si and SiC under SiO₂, HSE06 was 0.58 eV off on average (28% of the gap). That failed our check, as it did no better between like cases than predicting no change. On Si its +1/0 levels were on average 0.31 eV too low (28%), and its 0/−1 levels 0.13 eV too high (12%). On SiC those of a C adatom over a second-layer C, which may not be the measured centre, were 2.01 eV too high (62%). Against 46 measured levels of main-group defects in bulk crystals, placed in the middle of such stacks' channels, HSE06 gave a value for 43, and was 0.13 eV off on average (7% of the gap). That missed our marks, but beat predicting no change between like cases. Against 24 measured levels of transition metals placed likewise, HSE06 was 0.18 eV off on average (13% of the gap). That passed our check. Against 9 measured levels in insulators, which are less surely assigned, HSE06 gave a value for 7, and was 0.54 eV off on average (8% of the insulator's calculated gap), mostly too low. That missed our marks, but beat predicting no change between like cases. Against 36 measured valence offsets at insulators, HSE06 was 0.73 eV off on average (36% of their size), mostly too low. That missed our marks, but beat predicting no change between like cases. HSE06's isotropic hyperfine couplings were a median of 22% from 9 measured ones. That missed our marks, but beat predicting no change between like cases."], "members": [{"member": "in charge −1, 3.9 Å into the amorphous GeO₂ from interface 2, Ge(001) under GeO₂; in charge −2, 3.9 Å into the amorphous GeO₂ from interface 2, Ge(001) under GeO₂ (started beside O193)", "note": "In HSE06 these two charges are never the lowest together. In HSE06 these atoms have left their sites in the clean stack, by up to 1.6 Å: in charge −1 and −2, Ge128. The energies and levels of such a charge include that rearrangement. In charge −1 and −2 the atoms ended in different forms in HSE06 and r²SCAN, so part of their difference is one of structure. In HSE06's charge −1 and −2 the defect's rebonding has left Ge3 short of a bond, about 7 Å away and 1.6 Å into the Ge from interface 2, Ge(001) under GeO₂. In charge −1 an unpaired electron is centred there. A carrier on such an atom counts as staying at the defect, but the place given and the model of the images don't follow it there. In HSE06's charge 0 the added atom has displaced one of the stack's own, which leaves O178 as the interstitial. In HSE06's charge −1 and −2 the added atom has pushed one of the stack's own over 2 Å away. The place given is the added atom's, and the trap may lie several Å from it. A cell of twice the area moves HSE06's energy of charge −1 by -0.28 eV, so the values aren't converged to better than that.", "HSE06": -0.08, "HISS": 0.19}, {"member": "in charge −1, 0.5 Å into the amorphous GeO₂ from interface 2, Ge(001) under GeO₂; in charge −2, 0.5 Å into the amorphous GeO₂ from interface 2, Ge(001) under GeO₂ (started beside O161)", "note": "In HSE06 these two charges are never the lowest together. In HSE06's charge −1 and −2 the defect's rebonding has left Ge13 short of a bond, about 5 Å away and 2.8 Å into the Ge from interface 2, Ge(001) under GeO₂. In charge −1 an unpaired electron is centred there. A carrier on such an atom counts as staying at the defect, but the place given and the model of the images don't follow it there. A cell of twice the area moves HSE06's energy of charge −1 by +0.17 eV, so the values aren't converged to better than that. ", "HSE06": 0.44, "TASK": 0.3, "r²SCAN": 0.26}, {"member": "in charge −1, 0.7 Å into the Ge from interface 2, Ge(001) under GeO₂; in charge −2, 0.6 Å into the Ge from interface 2, Ge(001) under GeO₂ (started beside Ge111)", "note": "In HSE06 these two charges are never the lowest together. In charge 0 the atoms ended in different forms in HSE06 and r²SCAN, so part of their difference is one of structure. In HSE06's charge −1 and −2 the defect's rebonding has left Ge10 short of a bond, about 5 Å away and 2.8 Å into the Ge from interface 2, Ge(001) under GeO₂. In charge −1 an unpaired electron is centred there. A carrier on such an atom counts as staying at the defect, but the place given and the model of the images don't follow it there. ", "TASK": 0.3}]}, {"quantity": "the formation energy of charge −2, in eV, with atoms exchanged with their elements and the Fermi level at the valence edge of Ge", "methods_and_checks": ["Plane-wave PAW DFT, with waves that fade out about a cutoff of 510 eV and end at 561, the one k-point (¼, ¼, ¼) and 0.01 eV of Gaussian smearing. The meta-GGA r²SCAN and the screened hybrid HSE06 each relaxed all the atoms, at a fixed lattice. Each cell is a periodic stack of 200 to 350 atoms or so, and a charge's images are corrected for in a model of layered dielectrics. Each charge has the lowest form that a search found near that site with the charge kept at the defect. Where a level lies outside the stack's gap, one of its charges is only metastable, and may lie several eV over a form that gives its carrier to the bands. A layer's band edges are calculated apart, in the same functional on a k-mesh, and lined up by the potential at its inner atoms. They are the bulk material's, and lack a thin layer's confinement, though a monolayer's are those of the lone sheet. A crystal's have r²SCAN's shift from spin–orbit coupling, which nothing else has, and a glass's lie in the tails of its bands. Against 10 measured levels of dangling bonds at Si and SiC under SiO₂, HSE06 was 0.58 eV off on average (28% of the gap). That failed our check, as it did no better between like cases than predicting no change. On Si its +1/0 levels were on average 0.31 eV too low (28%), and its 0/−1 levels 0.13 eV too high (12%). On SiC those of a C adatom over a second-layer C, which may not be the measured centre, were 2.01 eV too high (62%). Against 46 measured levels of main-group defects in bulk crystals, placed in the middle of such stacks' channels, HSE06 gave a value for 43, and was 0.13 eV off on average (7% of the gap). That missed our marks, but beat predicting no change between like cases. Against 24 measured levels of transition metals placed likewise, HSE06 was 0.18 eV off on average (13% of the gap). That passed our check. Against 9 measured levels in insulators, which are less surely assigned, HSE06 gave a value for 7, and was 0.54 eV off on average (8% of the insulator's calculated gap), mostly too low. That missed our marks, but beat predicting no change between like cases. Against 36 measured valence offsets at insulators, HSE06 was 0.73 eV off on average (36% of their size), mostly too low. That missed our marks, but beat predicting no change between like cases. HSE06's isotropic hyperfine couplings were a median of 22% from 9 measured ones. That missed our marks, but beat predicting no change between like cases."], "members": [{"member": "3.9 Å into the amorphous GeO₂ from interface 2, Ge(001) under GeO₂ (started beside O193)", "note": "In HSE06 these atoms have left their sites in the clean stack, by up to 1.6 Å: in charge −1 and −2, Ge128. The energies and levels of such a charge include that rearrangement. In charge −1 and −2 the atoms ended in different forms in HSE06 and r²SCAN, so part of their difference is one of structure. In HSE06's charge −1 and −2 the defect's rebonding has left Ge3 short of a bond, about 7 Å away and 1.6 Å into the Ge from interface 2, Ge(001) under GeO₂. In charge −1 an unpaired electron is centred there. A carrier on such an atom counts as staying at the defect, but the place given and the model of the images don't follow it there. In HSE06's charge 0 the added atom has displaced one of the stack's own, which leaves O178 as the interstitial. In HSE06's charge −1 and −2 the added atom has pushed one of the stack's own over 2 Å away. The place given is the added atom's, and the trap may lie several Å from it. A cell of twice the area moves HSE06's energy of charge −1 by -0.28 eV, so the values aren't converged to better than that.", "HSE06": -0.1, "HISS": 0.24}, {"member": "0.5 Å into the amorphous GeO₂ from interface 2, Ge(001) under GeO₂ (started beside O161)", "note": "In HSE06's charge −1 and −2 the defect's rebonding has left Ge13 short of a bond, about 5 Å away and 2.8 Å into the Ge from interface 2, Ge(001) under GeO₂. In charge −1 an unpaired electron is centred there. A carrier on such an atom counts as staying at the defect, but the place given and the model of the images don't follow it there. A cell of twice the area moves HSE06's energy of charge −1 by +0.17 eV, so the values aren't converged to better than that. ", "HSE06": 0.28, "HISS": 0.77}, {"member": "0.6 Å into the Ge from interface 2, Ge(001) under GeO₂ (started beside Ge111)", "note": "In charge 0 the atoms ended in different forms in HSE06 and r²SCAN, so part of their difference is one of structure. In HSE06's charge −1 and −2 the defect's rebonding has left Ge10 short of a bond, about 5 Å away and 2.8 Å into the Ge from interface 2, Ge(001) under GeO₂. In charge −1 an unpaired electron is centred there. A carrier on such an atom counts as staying at the defect, but the place given and the model of the images don't follow it there. ", "HSE06": 0.9}, {"member": "1.1 Å into the Ge from interface 2, Ge(001) under GeO₂ (started beside Ge13)", "note": "In HSE06's charge −2 the defect's rebonding has left Ge18 short of a bond, about 5 Å away and 4.0 Å into the Ge from interface 2, Ge(001) under GeO₂. A carrier on such an atom counts as staying at the defect, but the place given and the model of the images don't follow it there. A cell of twice the area moves HSE06's energy of charge 0 by +0.17 eV, so the values aren't converged to better than that.", "HSE06": 0.58, "HISS": 1.1}, {"member": "1.3 Å into the Ge from interface 2, Ge(001) under GeO₂ (started beside O179)", "note": "In HSE06's charge −2 the defect's rebonding has left Ge23 short of a bond, about 5 Å away and 4.0 Å into the Ge from interface 2, Ge(001) under GeO₂. A carrier on such an atom counts as staying at the defect, but the place given and the model of the images don't follow it there. A cell of twice the area moves HSE06's energy of charge 0 by +0.18 eV, so the values aren't converged to better than that.", "HSE06": 0.87, "HISS": 1.41, "r²SCAN": 0.13}]}, {"quantity": "the level 0/−1, in eV over the valence edge of Ge", "methods_and_checks": ["Plane-wave PAW DFT, with waves that fade out about a cutoff of 510 eV and end at 561, the one k-point (¼, ¼, ¼) and 0.01 eV of Gaussian smearing. The meta-GGA r²SCAN and the screened hybrid HSE06 each relaxed all the atoms, at a fixed lattice. Each cell is a periodic stack of 200 to 350 atoms or so, and a charge's images are corrected for in a model of layered dielectrics. Each charge has the lowest form that a search found near that site with the charge kept at the defect. Where a level lies outside the stack's gap, one of its charges is only metastable, and may lie several eV over a form that gives its carrier to the bands. A layer's band edges are calculated apart, in the same functional on a k-mesh, and lined up by the potential at its inner atoms. They are the bulk material's, and lack a thin layer's confinement, though a monolayer's are those of the lone sheet. A crystal's have r²SCAN's shift from spin–orbit coupling, which nothing else has, and a glass's lie in the tails of its bands. Against 10 measured levels of dangling bonds at Si and SiC under SiO₂, HSE06 was 0.58 eV off on average (28% of the gap). That failed our check, as it did no better between like cases than predicting no change. On Si its +1/0 levels were on average 0.31 eV too low (28%), and its 0/−1 levels 0.13 eV too high (12%). On SiC those of a C adatom over a second-layer C, which may not be the measured centre, were 2.01 eV too high (62%). Against 46 measured levels of main-group defects in bulk crystals, placed in the middle of such stacks' channels, HSE06 gave a value for 43, and was 0.13 eV off on average (7% of the gap). That missed our marks, but beat predicting no change between like cases. Against 24 measured levels of transition metals placed likewise, HSE06 was 0.18 eV off on average (13% of the gap). That passed our check. Against 9 measured levels in insulators, which are less surely assigned, HSE06 gave a value for 7, and was 0.54 eV off on average (8% of the insulator's calculated gap), mostly too low. That missed our marks, but beat predicting no change between like cases. Against 36 measured valence offsets at insulators, HSE06 was 0.73 eV off on average (36% of their size), mostly too low. That missed our marks, but beat predicting no change between like cases. HSE06's isotropic hyperfine couplings were a median of 22% from 9 measured ones. That missed our marks, but beat predicting no change between like cases."], "members": [{"member": "in charge 0, 0.0 Å into the Ge from interface 2, Ge(001) under GeO₂; in charge −1, 3.9 Å into the amorphous GeO₂ from interface 2, Ge(001) under GeO₂ (started beside O193)", "note": "In HSE06 these two charges are never the lowest together. In HSE06 these atoms have left their sites in the clean stack, by up to 1.6 Å: in charge −1 and −2, Ge128. The energies and levels of such a charge include that rearrangement. In charge −1 and −2 the atoms ended in different forms in HSE06 and r²SCAN, so part of their difference is one of structure. In HSE06's charge −1 and −2 the defect's rebonding has left Ge3 short of a bond, about 7 Å away and 1.6 Å into the Ge from interface 2, Ge(001) under GeO₂. In charge −1 an unpaired electron is centred there. A carrier on such an atom counts as staying at the defect, but the place given and the model of the images don't follow it there. In HSE06's charge 0 the added atom has displaced one of the stack's own, which leaves O178 as the interstitial. In HSE06's charge −1 and −2 the added atom has pushed one of the stack's own over 2 Å away. The place given is the added atom's, and the trap may lie several Å from it. A cell of twice the area moves HSE06's energy of charge −1 by -0.28 eV, so the values aren't converged to better than that.", "HISS": 3.19}, {"member": "in charge 0, 0.0 Å into the Ge from interface 2, Ge(001) under GeO₂; in charge −1, 0.5 Å into the amorphous GeO₂ from interface 2, Ge(001) under GeO₂ (started beside O161)", "note": "In HSE06 these two charges are never the lowest together. In HSE06's charge −1 and −2 the defect's rebonding has left Ge13 short of a bond, about 5 Å away and 2.8 Å into the Ge from interface 2, Ge(001) under GeO₂. In charge −1 an unpaired electron is centred there. A carrier on such an atom counts as staying at the defect, but the place given and the model of the images don't follow it there. A cell of twice the area moves HSE06's energy of charge −1 by +0.17 eV, so the values aren't converged to better than that. ", "HSE06": 2.55, "HISS": 3.19, "TASK": 2.53, "r²SCAN": 2.09}, {"member": "in charge 0, 1.1 Å into the Ge from interface 2, Ge(001) under GeO₂; in charge −1, 0.7 Å into the Ge from interface 2, Ge(001) under GeO₂ (started beside Ge111)", "note": "In HSE06 these two charges are never the lowest together. In charge 0 the atoms ended in different forms in HSE06 and r²SCAN, so part of their difference is one of structure. In HSE06's charge −1 and −2 the defect's rebonding has left Ge10 short of a bond, about 5 Å away and 2.8 Å into the Ge from interface 2, Ge(001) under GeO₂. In charge −1 an unpaired electron is centred there. A carrier on such an atom counts as staying at the defect, but the place given and the model of the images don't follow it there. "}]}, {"quantity": "the level 0/−2, in eV over the valence edge of Ge", "methods_and_checks": ["Plane-wave PAW DFT, with waves that fade out about a cutoff of 510 eV and end at 561, the one k-point (¼, ¼, ¼) and 0.01 eV of Gaussian smearing. The meta-GGA r²SCAN and the screened hybrid HSE06 each relaxed all the atoms, at a fixed lattice. Each cell is a periodic stack of 200 to 350 atoms or so, and a charge's images are corrected for in a model of layered dielectrics. Each charge has the lowest form that a search found near that site with the charge kept at the defect. Where a level lies outside the stack's gap, one of its charges is only metastable, and may lie several eV over a form that gives its carrier to the bands. A layer's band edges are calculated apart, in the same functional on a k-mesh, and lined up by the potential at its inner atoms. They are the bulk material's, and lack a thin layer's confinement, though a monolayer's are those of the lone sheet. A crystal's have r²SCAN's shift from spin–orbit coupling, which nothing else has, and a glass's lie in the tails of its bands. Against 10 measured levels of dangling bonds at Si and SiC under SiO₂, HSE06 was 0.58 eV off on average (28% of the gap). That failed our check, as it did no better between like cases than predicting no change. On Si its +1/0 levels were on average 0.31 eV too low (28%), and its 0/−1 levels 0.13 eV too high (12%). On SiC those of a C adatom over a second-layer C, which may not be the measured centre, were 2.01 eV too high (62%). Against 46 measured levels of main-group defects in bulk crystals, placed in the middle of such stacks' channels, HSE06 gave a value for 43, and was 0.13 eV off on average (7% of the gap). That missed our marks, but beat predicting no change between like cases. Against 24 measured levels of transition metals placed likewise, HSE06 was 0.18 eV off on average (13% of the gap). That passed our check. Against 9 measured levels in insulators, which are less surely assigned, HSE06 gave a value for 7, and was 0.54 eV off on average (8% of the insulator's calculated gap), mostly too low. That missed our marks, but beat predicting no change between like cases. Against 36 measured valence offsets at insulators, HSE06 was 0.73 eV off on average (36% of their size), mostly too low. That missed our marks, but beat predicting no change between like cases. HSE06's isotropic hyperfine couplings were a median of 22% from 9 measured ones. That missed our marks, but beat predicting no change between like cases."], "members": [{"member": "in charge 0, 0.0 Å into the Ge from interface 2, Ge(001) under GeO₂; in charge −2, 3.9 Å into the amorphous GeO₂ from interface 2, Ge(001) under GeO₂ (started beside O193)", "note": "In HSE06 these atoms have left their sites in the clean stack, by up to 1.6 Å: in charge −1 and −2, Ge128. The energies and levels of such a charge include that rearrangement. In charge −1 and −2 the atoms ended in different forms in HSE06 and r²SCAN, so part of their difference is one of structure. In HSE06's charge −1 and −2 the defect's rebonding has left Ge3 short of a bond, about 7 Å away and 1.6 Å into the Ge from interface 2, Ge(001) under GeO₂. In charge −1 an unpaired electron is centred there. A carrier on such an atom counts as staying at the defect, but the place given and the model of the images don't follow it there. In HSE06's charge 0 the added atom has displaced one of the stack's own, which leaves O178 as the interstitial. In HSE06's charge −1 and −2 the added atom has pushed one of the stack's own over 2 Å away. The place given is the added atom's, and the trap may lie several Å from it. A cell of twice the area moves HSE06's energy of charge −1 by -0.28 eV, so the values aren't converged to better than that.", "HSE06": 1.3, "HISS": 1.69, "TASK": 1.47}, {"member": "in charge 0, 0.0 Å into the Ge from interface 2, Ge(001) under GeO₂; in charge −2, 0.5 Å into the amorphous GeO₂ from interface 2, Ge(001) under GeO₂ (started beside O161)", "note": "In HSE06's charge −1 and −2 the defect's rebonding has left Ge13 short of a bond, about 5 Å away and 2.8 Å into the Ge from interface 2, Ge(001) under GeO₂. In charge −1 an unpaired electron is centred there. A carrier on such an atom counts as staying at the defect, but the place given and the model of the images don't follow it there. A cell of twice the area moves HSE06's energy of charge −1 by +0.17 eV, so the values aren't converged to better than that. ", "HSE06": 1.49, "HISS": 1.95, "TASK": 1.42, "r²SCAN": 1.17}, {"member": "in charge 0, 1.1 Å into the Ge from interface 2, Ge(001) under GeO₂; in charge −2, 0.6 Å into the Ge from interface 2, Ge(001) under GeO₂ (started beside Ge111)", "note": "In charge 0 the atoms ended in different forms in HSE06 and r²SCAN, so part of their difference is one of structure. In HSE06's charge −1 and −2 the defect's rebonding has left Ge10 short of a bond, about 5 Å away and 2.8 Å into the Ge from interface 2, Ge(001) under GeO₂. In charge −1 an unpaired electron is centred there. A carrier on such an atom counts as staying at the defect, but the place given and the model of the images don't follow it there. "}, {"member": "in charge 0, 1.6 Å into the Ge from interface 2, Ge(001) under GeO₂; in charge −2, 1.3 Å into the Ge from interface 2, Ge(001) under GeO₂ (started beside O179)", "note": "In HSE06's charge −2 the defect's rebonding has left Ge23 short of a bond, about 5 Å away and 4.0 Å into the Ge from interface 2, Ge(001) under GeO₂. A carrier on such an atom counts as staying at the defect, but the place given and the model of the images don't follow it there. A cell of twice the area moves HSE06's energy of charge 0 by +0.18 eV, so the values aren't converged to better than that.", "HSE06": 1.48, "TASK": 1.49, "r²SCAN": 1.2}, {"member": "in charge 0, 1.9 Å into the Ge from interface 2, Ge(001) under GeO₂; in charge −2, 1.1 Å into the Ge from interface 2, Ge(001) under GeO₂ (started beside Ge13)", "note": "In HSE06's charge −2 the defect's rebonding has left Ge18 short of a bond, about 5 Å away and 4.0 Å into the Ge from interface 2, Ge(001) under GeO₂. A carrier on such an atom counts as staying at the defect, but the place given and the model of the images don't follow it there. A cell of twice the area moves HSE06's energy of charge 0 by +0.17 eV, so the values aren't converged to better than that.", "HSE06": 1.4, "HISS": 1.75, "TASK": 1.42, "r²SCAN": 1.14}]}, {"quantity": "the formation energy of charge 0, in eV, with atoms exchanged with their elements", "methods_and_checks": ["Plane-wave PAW DFT, with waves that fade out about a cutoff of 510 eV and end at 561, the one k-point (¼, ¼, ¼) and 0.01 eV of Gaussian smearing. The meta-GGA r²SCAN and the screened hybrid HSE06 each relaxed all the atoms, at a fixed lattice. Each cell is a periodic stack of 200 to 350 atoms or so, and a charge's images are corrected for in a model of layered dielectrics. Each charge has the lowest form that a search found near that site with the charge kept at the defect. Where a level lies outside the stack's gap, one of its charges is only metastable, and may lie several eV over a form that gives its carrier to the bands. A layer's band edges are calculated apart, in the same functional on a k-mesh, and lined up by the potential at its inner atoms. They are the bulk material's, and lack a thin layer's confinement, though a monolayer's are those of the lone sheet. A crystal's have r²SCAN's shift from spin–orbit coupling, which nothing else has, and a glass's lie in the tails of its bands. Against 10 measured levels of dangling bonds at Si and SiC under SiO₂, HSE06 was 0.58 eV off on average (28% of the gap). That failed our check, as it did no better between like cases than predicting no change. On Si its +1/0 levels were on average 0.31 eV too low (28%), and its 0/−1 levels 0.13 eV too high (12%). On SiC those of a C adatom over a second-layer C, which may not be the measured centre, were 2.01 eV too high (62%). Against 46 measured levels of main-group defects in bulk crystals, placed in the middle of such stacks' channels, HSE06 gave a value for 43, and was 0.13 eV off on average (7% of the gap). That missed our marks, but beat predicting no change between like cases. Against 24 measured levels of transition metals placed likewise, HSE06 was 0.18 eV off on average (13% of the gap). That passed our check. Against 9 measured levels in insulators, which are less surely assigned, HSE06 gave a value for 7, and was 0.54 eV off on average (8% of the insulator's calculated gap), mostly too low. That missed our marks, but beat predicting no change between like cases. Against 36 measured valence offsets at insulators, HSE06 was 0.73 eV off on average (36% of their size), mostly too low. That missed our marks, but beat predicting no change between like cases. HSE06's isotropic hyperfine couplings were a median of 22% from 9 measured ones. That missed our marks, but beat predicting no change between like cases."], "members": [{"member": "0.0 Å into the Ge from interface 2, Ge(001) under GeO₂ (started beside O193)", "note": "In HSE06 these atoms have left their sites in the clean stack, by up to 1.6 Å: in charge −1 and −2, Ge128. The energies and levels of such a charge include that rearrangement. In charge −1 and −2 the atoms ended in different forms in HSE06 and r²SCAN, so part of their difference is one of structure. In HSE06's charge −1 and −2 the defect's rebonding has left Ge3 short of a bond, about 7 Å away and 1.6 Å into the Ge from interface 2, Ge(001) under GeO₂. In charge −1 an unpaired electron is centred there. A carrier on such an atom counts as staying at the defect, but the place given and the model of the images don't follow it there. In HSE06's charge 0 the added atom has displaced one of the stack's own, which leaves O178 as the interstitial. In HSE06's charge −1 and −2 the added atom has pushed one of the stack's own over 2 Å away. The place given is the added atom's, and the trap may lie several Å from it. A cell of twice the area moves HSE06's energy of charge −1 by -0.28 eV, so the values aren't converged to better than that.", "HISS": -3.13, "r²SCAN": -2.77}, {"member": "0.0 Å into the Ge from interface 2, Ge(001) under GeO₂ (started beside O161)", "note": "In HSE06's charge −1 and −2 the defect's rebonding has left Ge13 short of a bond, about 5 Å away and 2.8 Å into the Ge from interface 2, Ge(001) under GeO₂. In charge −1 an unpaired electron is centred there. A carrier on such an atom counts as staying at the defect, but the place given and the model of the images don't follow it there. A cell of twice the area moves HSE06's energy of charge −1 by +0.17 eV, so the values aren't converged to better than that. ", "HISS": -3.13, "r²SCAN": -2.77}, {"member": "1.1 Å into the Ge from interface 2, Ge(001) under GeO₂ (started beside O176)", "note": "In HSE06's charge 0 the added atom has displaced one of the stack's own, which leaves O173 as the interstitial. ", "HSE06": -2.19, "HISS": -2.34, "r²SCAN": -2.33}, {"member": "1.1 Å into the Ge from interface 2, Ge(001) under GeO₂ (started beside Ge111)", "note": "In charge 0 the atoms ended in different forms in HSE06 and r²SCAN, so part of their difference is one of structure. In HSE06's charge −1 and −2 the defect's rebonding has left Ge10 short of a bond, about 5 Å away and 2.8 Å into the Ge from interface 2, Ge(001) under GeO₂. In charge −1 an unpaired electron is centred there. A carrier on such an atom counts as staying at the defect, but the place given and the model of the images don't follow it there. ", "HSE06": -2.19, "HISS": -2.33, "r²SCAN": -2.34}, {"member": "1.6 Å into the Ge from interface 2, Ge(001) under GeO₂ (started beside O179)", "note": "In HSE06's charge −2 the defect's rebonding has left Ge23 short of a bond, about 5 Å away and 4.0 Å into the Ge from interface 2, Ge(001) under GeO₂. A carrier on such an atom counts as staying at the defect, but the place given and the model of the images don't follow it there. A cell of twice the area moves HSE06's energy of charge 0 by +0.18 eV, so the values aren't converged to better than that.", "HSE06": -2.09, "HISS": -2.29, "r²SCAN": -2.27}, {"member": "1.9 Å into the Ge from interface 2, Ge(001) under GeO₂ (started beside Ge13)", "note": "In HSE06's charge −2 the defect's rebonding has left Ge18 short of a bond, about 5 Å away and 4.0 Å into the Ge from interface 2, Ge(001) under GeO₂. A carrier on such an atom counts as staying at the defect, but the place given and the model of the images don't follow it there. A cell of twice the area moves HSE06's energy of charge 0 by +0.17 eV, so the values aren't converged to better than that.", "HSE06": -2.22, "HISS": -2.39, "r²SCAN": -2.42}, {"member": "7.3 Å into the Ge from interface 2, Ge(001) under GeO₂ (started beside Ge48)", "note": "A cell of twice the area moves HSE06's energy of charge 0 by +0.19 eV, so the values aren't converged to better than that.", "HSE06": -1.45, "HISS": -1.59, "r²SCAN": -1.66}]}]}